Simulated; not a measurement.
{"formula": "C20H24BrNO3", "space_group": "P1", "property": "relaxed structure and formation energy", "method": {"name": "r²SCAN+rVV10", "program": "dft", "known_error": "On molecular and organic crystals with hydrogen in our tests, none with a Hubbard U, it put 14 formation energies 0.1 eV per atom below their measured enthalpies, and made volumes 5% too small, on average. Its competing phases and elements may have used any of our builds. Put on one zero, their energies agreed within 0.13 meV per atom in nine of ten, but about one magnetic run in fifty ended in another state."}, "notes": ["The hull is built from a list of measured and predicted phases of these elements, in the same method. Most of those were relaxed by a learned potential and then loosely by DFT, which in a few left the potential's cell as it was.", "The formation energy leaves out zero-point energy, which matters with so much hydrogen.", "The cohesive energy is relative to free atoms, and not to free molecules.", "An organic compound can lie far above the hull and still keep, since its bonds change only over high barriers.", "The groups are judged by their atoms' distances, and leave out bonds to metals.", "A label such as C1 counts that element's sites, in the structure's order.", "The formation energy is relative to graphite, H₂ molecules, O₂ molecules, N₂ molecules and solid Br₂.", "Our list of phases has no other structure of this formula, so none was compared.", "In a crystal of molecules, the gap in r²SCAN+rVV10 was typically 35 to 45% narrower than by G₀W₀ in our tests."], "values": {"formation_energy_eV_per_atom": -0.173, "energy_above_hull_meV_per_atom": 188, "cohesive_energy_eV_per_atom": 4.77, "band_gap_eV": 2.87, "gap_is_direct": false, "least_direct_gap_eV": 2.96, "density_g_per_cm3": 1.5, "volume_Å3_per_atom": 9.18, "magnetic_order": "none", "covalent_groups_of_non_metals_per_formula_unit": {"C20H24BrNO3": 1}, "dimensions_of_bonding": 0, "is_polar": true, "nearest_neighbours_Å": {"C–H": 1.08, "C–O": 1.21, "C–N": 1.31, "C–C": 1.34, "C–Br": 1.9}, "neighbours": {"C1, C4, C13, C14, C17 and C20": "2 H at 1.09 to 1.10 Å (103 to 106° apart) and 2 C at 1.51 to 1.52 Å (C–C–C 112 to 114°)", "C2": "3 C (2 at 1.40 and 1 at 1.45 Å)", "C3, C5, C6, C7, C12 and C15": "1 H at 1.08 to 1.09 Å and 2 C at 1.34 to 1.49 Å (C–C–C 118 to 124°)", "C8": "2 C at 1.39 Å (122° apart) and 1 Br at 1.90 Å", "C9 and C19": "3 H at 1.09 Å and 1 C at 1.51 to 1.52 Å", "C10 and C16": "1 O at 1.21 to 1.34 Å, 1 N at 1.31 to 1.38 Å and 1 C at 1.45 to 1.55 Å", "C11": "1 O at 1.46 Å and 3 C (1 at 1.49, 1 at 1.51 and 1 at 1.55 Å)", "C18": "1 O at 1.22 Å and 2 C at 1.48 and 1.51 Å", "H1, H2, H3, H4, H5, H6, H7, H8, H9, H10, H11, H12, H13, H14, H15, H16, H17, H18, H19, H20, H21, H22, H23 and H24": "1 C at 1.08 to 1.10 Å", "O1 and O2": "1 C at 1.21 to 1.22 Å", "O3": "2 C at 1.34 and 1.46 Å (107° apart)", "N": "2 C at 1.31 and 1.38 Å (106° apart)", "Br": "1 C at 1.90 Å"}, "lowest_mixture_of_other_formulas": [{"formula": "CH4", "space_group": "I-43m", "share_of_atoms": 0.357, "formation_energy_eV_per_atom": -0.258, "structure_is_from": "the Materials Project"}, {"formula": "C", "share_of_atoms": 0.337}, {"formula": "H2O", "space_group": "R-3", "share_of_atoms": 0.184, "formation_energy_eV_per_atom": -1.067, "structure_is_from": "the Materials Project"}, {"formula": "NH4Br", "space_group": "P-43m", "share_of_atoms": 0.122, "formation_energy_eV_per_atom": -0.6, "structure_is_from": "the Materials Project"}], "energy_above_that_mixture_meV_per_atom": 188}, "structure": {"cell": {"a": 4.95, "b": 5.403, "c": 17.38, "alpha": 99.06, "beta": 93.09, "gamma": 100.44}, "sites": [["C", "1a", 0, 0, 0], ["C", "1a", -0.0076, 0.9726, 0.5413], ["C", "1a", 0.0329, 0.1124, 0.6174], ["C", "1a", 0.06, 0.2915, 0.8981], ["C", "1a", 0.1227, 0.7649, 0.522], ["C", "1a", 0.2029, 0.0453, 0.6733], ["C", "1a", 0.2938, 0.6967, 0.5773], ["C", "1a", 0.3294, 0.8377, 0.6524], ["C", "1a", 0.3923, 0.8293, 0.3233], ["C", "1a", 0.5366, 0.2292, 0.4247], ["C", "1a", 0.632, 0.0362, 0.3613], ["C", "1a", 0.6902, 0.2378, 0.2417], ["C", "1a", 0.7394, 0.5291, 0.1396], ["C", "1a", 0.7987, 0.8329, 0.0426], ["C", "1a", 0.7982, 0.1674, 0.3051], ["C", "1a", 0.8192, 0.0467, 0.4826], ["C", "1a", 0.8586, 0.1313, 0.9426], ["C", "1a", 0.8719, 0.3782, 0.1915], ["C", "1a", 0.9154, 0.4263, 0.8422], ["C", "1a", 0.942, 0.6987, 0.0987], ["H", "1a", 0.0621, 0.5493, 0.8132], ["H", "1a", 0.0784, 0.8417, 0.1425], ["H", "1a", 0.0759, 0.5847, 0.0672], ["H", "1a", 0.0899, 0.6533, 0.4639], ["H", "1a", 0.1374, 0.1442, 0.0433], ["H", "1a", 0.1324, 0.883, 0.9687], ["H", "1a", 0.1845, 0.1682, 0.8659], ["H", "1a", 0.206, 0.4328, 0.94], ["H", "1a", 0.2345, 0.1513, 0.7323], ["H", "1a", 0.2633, 0.9087, 0.2846], ["H", "1a", 0.2682, 0.7531, 0.3669], ["H", "1a", 0.3965, 0.5372, 0.5621], ["H", "1a", 0.4682, 0.6735, 0.2892], ["H", "1a", 0.4695, 0.2089, 0.227], ["H", "1a", 0.5909, 0.3903, 0.0974], ["H", "1a", 0.6075, 0.6386, 0.1739], ["H", "1a", 0.6665, 0.9487, 0.0746], ["H", "1a", 0.6582, 0.6899, -0.0005], ["H", "1a", 0.7151, 0.9878, 0.9006], ["H", "1a", 0.731, 0.2533, 0.9739], ["H", "1a", 0.7811, 0.2877, 0.7971], ["H", "1a", 0.7864, 0.5454, 0.8738], ["H", "1a", 0.9299, 0.2723, 0.632], ["H", "1a", 1.0192, 0.2187, 0.3207], ["O", "1a", 0.1173, 0.3707, 0.1915], ["O", "1a", 0.367, 0.3576, 0.4124], ["O", "1a", 0.8142, 0.9259, 0.409], ["N", "1a", 0.6684, 0.2216, 0.4958], ["Br", "1a", 0.5526, 0.7356, 0.7291]], "relaxed_in": "r²SCAN+rVV10", "before_relaxation": {"source": "a measured one from the Crystallography Open Database", "space_group": "P1", "cell": {"a": 5.085, "b": 5.575, "c": 17.793, "alpha": 96.98, "beta": 93.89, "gamma": 99.01}, "sites": [["C", "1a", 0, 0, 0], ["C", "1a", 0.0014, 0.9861, 0.5377], ["C", "1a", 0.039, 0.1095, 0.6116], ["C", "1a", 0.0534, 0.2811, 0.8977], ["C", "1a", 0.1329, 0.7863, 0.5199], ["C", "1a", 0.1965, 0.0335, 0.6655], ["C", "1a", 0.2951, 0.7098, 0.5739], ["C", "1a", 0.3259, 0.8359, 0.6469], ["C", "1a", 0.4181, 0.878, 0.324], ["C", "1a", 0.5522, 0.252, 0.4234], ["C", "1a", 0.648, 0.0717, 0.3622], ["C", "1a", 0.7118, 0.272, 0.245], ["C", "1a", 0.7525, 0.5476, 0.1406], ["C", "1a", 0.8053, 0.8408, 0.0419], ["C", "1a", 0.8104, 0.2068, 0.3081], ["C", "1a", 0.8302, 0.067, 0.4801], ["C", "1a", 0.8623, 0.1248, 0.9412], ["C", "1a", 0.8832, 0.411, 0.1953], ["C", "1a", 0.9134, 0.4059, 0.8401], ["C", "1a", 0.9454, 0.7124, 0.0999], ["H", "1a", 0.0414, 0.501, 0.8135], ["H", "1a", 0.0527, 0.8356, 0.1376], ["H", "1a", 0.0603, 0.6119, 0.0742], ["H", "1a", 0.1061, 0.7029, 0.4708], ["H", "1a", 0.1103, 0.1263, 0.0361], ["H", "1a", 0.113, 0.8997, 0.9733], ["H", "1a", 0.1605, 0.1794, 0.8691], ["H", "1a", 0.1708, 0.4081, 0.9319], ["H", "1a", 0.2169, 0.1112, 0.7153], ["H", "1a", 0.3066, 0.9506, 0.2907], ["H", "1a", 0.3141, 0.8108, 0.3619], ["H", "1a", 0.3828, 0.5777, 0.5617], ["H", "1a", 0.4888, 0.7497, 0.2951], ["H", "1a", 0.529, 0.2305, 0.2313], ["H", "1a", 0.6377, 0.4291, 0.1032], ["H", "1a", 0.6446, 0.6482, 0.1693], ["H", "1a", 0.6929, 0.9421, 0.0683], ["H", "1a", 0.6948, 0.7158, 0.0053], ["H", "1a", 0.7474, 0.9969, 0.9067], ["H", "1a", 0.7533, 0.2272, 0.9688], ["H", "1a", 0.7985, 0.2854, 0.8044], ["H", "1a", 0.8088, 0.5119, 0.8666], ["H", "1a", 0.9578, 0.2457, 0.6239], ["H", "1a", 0.9941, 0.2484, 0.3201], ["O", "1a", 0.124, 0.4085, 0.1993], ["O", "1a", 0.3888, 0.3794, 0.4114], ["O", "1a", 0.8295, 0.9597, 0.4083], ["N", "1a", 0.6817, 0.2355, 0.494], ["Br", "1a", 0.5416, 0.7273, 0.7224]]}}, "measured": ["Measured at 293 K: a = 5.085 Å, b = 5.575 Å, c = 17.793 Å, α = 96.98°, β = 93.89° and γ = 99.01° (Journal of the American Chemical Society, 2011; COD 4105960). The relaxed volume is 8.7% smaller. In the measured cell, the relaxed fractional coordinates put every atom but H within 0.20 Å of its measured place, and every H within 0.39 Å. A measured place of H is often rough, above all where it was found with X-rays, which hardly see H and put it too near the atom that it is bonded to."], "notes_on_the_results": {"notes": ["DFT reaches this structure both by itself and after a learned potential has taken the relaxation's first steps. No distortion of lower symmetry was looked for, except any that an order of spins or orbitals brings, so the crystal may be unstable against one.", "Its volume ends 9% smaller than in the measured structure from which it began. The calculation leaves out thermal and zero-point expansion.", "The strongest bonds, judged by their lengths, form separate C₂₀H₂₄O₃NBr groups, and the shortest contact between those is H–H at 2.05 Å. Between atoms other than H it is C–O at 3.14 Å.", "No moments survive from a start with parallel spins.", "The band gap is indirect, from the zone-boundary point k = (0.5, −0.5, 0) to the zone-boundary point k = (0, 0.5, −0.5). The least direct gap lies at the zone-boundary point k = (0.5, 0, 0). Here k is in the reciprocal axes of the conventional cell."]}, "run_times": {"relaxation_and_ground_state": ["The learned potential PET-MAD, first guess at the structure, which DFT may not use (49 atoms): 53 s on 4 vCPUs (AMD EPYC).", "r²SCAN+rVV10 single point, 2 runs (49 atoms, 24 k-points, spin-polarised): 18 to 21 s each on 16 vCPUs.", "r²SCAN+rVV10 relaxation, 4 runs (49 atoms): from 13 s (24 k-points, 2 steps) to 33 s (24 k-points, 14 steps) on 16 vCPUs (AMD EPYC), summing to 1.7 min.", "r²SCAN+rVV10 single point with band energies, 3 runs (49 atoms, 24 k-points): from 10 s (bands at 15 k-points) to 31 s (bands at 96 k-points) on 16 vCPUs (AMD EPYC), summing to 62 s.", "Together these used 58 vCPU-minutes."]}}